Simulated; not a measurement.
{"series": "Guests making the same hops into vacancies of amorphous Ta₅₀N₃₂O₁₈, in which only the guest changes", "guest": "Ge", "host": "amorphous Ta₅₀N₃₂O₁₈", "what": "One Ge atom on a site of Ta, hopping into a vacancy of that site's element beside it. A real glass needn't diffuse by vacancies, which can close up, above all when it's warm.", "method": "Plane-wave PAW DFT in our DFT code, in neutral cells at the host's own lattice, with a Gaussian smearing of 0.1 eV and no vibrational terms. r²SCAN relaxed the atoms to about 0.025 eV/Å, and ran climbing-image elastic bands to 0.06, at the one k-point (¼, ¼, ¼) and without the program's default test that a top has only one unstable direction. Its energies are single points with a search for lower electronic states, on a shifted 2×2×2 mesh, with a smooth cutoff centred on 540 eV, and are extrapolated to no smearing. PBEsol and RPBE have the same structures, scaled to the host's volume in that functional, with no relaxation or search of their own, so a very low barrier can come out negative. They start from r²SCAN's state, or for a foreign guest from V to Ni afresh, with a moment on it.", "search": "The learned potential PET-MAD-S 1.6 tried 24 random vacancies, each with up to three of its nearest like atoms. 22 stayed open at both ends of a hop with a barrier, and each took its easiest such hop. r²SCAN ran 12 of them for the host's own atom, and these are among those that it confirmed. So they aren't a fair sample of all its sites, and probably favour that atom over a guest. A guest starts from that atom's band. The potential also relaxed three bowed paths for it, and r²SCAN ran the lowest that went another way, if that was about as low. Other neighbours' hops, and the vacancy's way back round the guest, weren't tried.", "definitions": "The substitution energy is that of exchanging a host atom for the guest, with both elements as reservoirs. It and the binding count from any lower state to which the host relaxed once its atom was put back (host_settled_by_eV). A vacancy's formation energy is against its own element too. The binding is positive where the guest makes the vacancy cheaper to form. The barrier is the path's top over its start. The activation over the host's own atom is the guest's barrier, less that atom's on the same hop and less the binding. An element's reference is its crystal, relaxed in each functional: diamond-type Ge; body-centred cubic Ta. A rate is (kT/h) exp(−barrier/kT), with that prefactor assumed, for a guest that is already at the start. It ignores the hop back, and so is no rate of diffusion. Neighbours lie within 0.45 Å of the sum of the two covalent radii. Charges and volumes are Bader's, and are null where the program warned of unstable basins at or beside the guest, and for Be, whose charges proved erratic. Moments are Hirshfeld's, and in a host that is otherwise no magnet a small one on the cell alone may be an artefact. atoms_near lists those within 3.6 Å of the guest, by their x, y and z from it in Å. band is at the one k-point, and gives each image's distance of the guest from its start in Å, and its energy in eV. Of the other bands, an unfinished one was usually stopped as too high, so its top is no saddle, and one to no well ends under 0.05 eV below its top. band's_warnings are the program's own codes. estimated_change_at_a_relaxed_volume_eV comes from the pressures and the bulk modulus, and isn't included in any value.", "lab_check": "This sort of host hasn't been checked. In metallic glasses, changes between guests in the main method's mean activation over the host's own atom missed those in measured activation energies of diffusion by 105% of their size.", "known_errors": "Sites differ, and one guest's barriers in one host scatter by a median 60% of their mean. A missed path leaves a barrier too high. Twice as many bowed paths from another seed moved 48 barriers by a mean of 0.000 eV (0.0% of their mean size). Going from the one k-point to the mesh moved 1309 barriers of voids and vacancies by a mean of 0.05 eV (5% of their mean size), and a 3×3×3 mesh then moved 16 voids' barriers by a mean of 0.02 eV (1% of their mean size). VASP's r²SCAN, on the same structures, differed from 23 barriers by a mean of 0.005 eV (0.5% of their mean size). The test of a top's order left 13 voids' barriers unchanged, 12 of them in metallic glasses. Three more, in trial cells of nitrides, gave no comparison, as the repeat found a lower start. No larger cell was tried.", "the_host": {"cells": "3 periodic cells with no surface, chosen from four or five for a low energy and no strong Bragg peak, though so small a cell can be partly ordered or demixed. Learned potentials quenched them from the melt (NEP89, under 1 GPa, at about 100 and 600 K/ps; PET-MAD-S 1.6 at about 300 K/ps), with springs to keep hot anions from pairing. The learned PET-MAD-S 1.6 annealed each briefly and kept whichever of 410 or more local disturbances, swaps of unlike atoms among them, lowered it, and r²SCAN relaxed it to about zero stress. Such a glass can still settle further, and a deposited film can be more porous, less pure or crystalline.", "atoms_in_a_cell": {"N": 36, "O": 20, "Ta": 56}, "in_r²SCAN_without_spin": {"density_g_cm3": 13.16, "one_cell's_rough_bulk_modulus_GPa": 230, "states_at_the_Fermi_level_per_eV_and_atom": 0.28, "mean_Bader_charges_e": {"N": -1.71, "O": -1.29, "Ta": 1.56}}}, "over_the_hops": {"on_Ta_sites": {"substitution_energy_eV": {"count": 4, "mean": {"r²SCAN": 1.78, "PBEsol": 1.69, "RPBE": 1.58}, "r²SCAN's_range": [0.87, 2.65], "r²SCAN's_standard_error": 0.39, "methods'_agreement_beyond_0.05_eV": {"on_each_member's_sign": {"agree": 4, "disagree": 0}, "on_each_pair's_order": {"agree": 6, "disagree": 0}}}, "binding_to_the_vacancy_eV": {"count": 2, "mean": {"r²SCAN": -0.22, "PBEsol": -0.24, "RPBE": -0.38}, "r²SCAN's_range": [-0.72, 0.27], "r²SCAN's_standard_error": 0.5, "methods'_agreement_beyond_0.05_eV": {"on_each_member's_sign": {"agree": 2, "disagree": 0}, "on_each_pair's_order": {"agree": 1, "disagree": 0}}}, "barrier_eV": {"count": 3, "mean": {"PBEsol": 1.82, "RPBE": 1.89}, "r²SCAN's_range": [1.16], "r²SCAN's_standard_error": 0.48, "methods'_agreement_beyond_0.05_eV": {"on_each_member's_sign": {"agree": 3, "disagree": 0}, "on_each_pair's_order": {"agree": 3, "disagree": 0}}}, "activation_over_the_host's_own_atom_eV": {"count": 2, "mean": {"PBEsol": -0.22, "RPBE": 0.18}, "r²SCAN's_range": [0.15], "r²SCAN's_standard_error": 0.18, "methods'_agreement_beyond_0.05_eV": {"on_each_member's_sign": {"agree": 0, "disagree": 2}, "on_each_pair's_order": {"agree": 1, "disagree": 0}}}}}, "hops": [{"hop": 1, "cell": 1, "between_sites_of": "Ta", "barrier_eV": {"PBEsol": 1.95, "RPBE": 2.11}, "end_over_start_eV": {"r²SCAN": 1.88, "PBEsol": 1.62, "RPBE": 2.09}, "substitution_energy_eV": {"r²SCAN": 2.65, "PBEsol": 2.44}, "binding_to_the_vacancy_eV": {"r²SCAN": 0.27, "PBEsol": 0.17, "RPBE": 0.19}, "activation_over_the_host's_own_atom_eV": {"r²SCAN": -0.2, "PBEsol": -0.36, "RPBE": 0.12}, "barrier_of_the_host's_own_atom_eV": {"r²SCAN": 2.1, "PBEsol": 2.14, "RPBE": 1.8}, "vacancy's_formation_energy_with_no_guest_eV": {"r²SCAN": 0.29, "PBEsol": 0.33, "RPBE": -0.15}, "log10_of_the_hop's_rate_per_s": {"100 °C": {"r²SCAN": -16.4, "PBEsol": -13.5, "RPBE": -15.6, "spread": 2.9}, "400 °C": {"r²SCAN": -3.1, "PBEsol": -1.5, "RPBE": -2.6, "spread": 1.6}}, "in_r²SCAN": {"with_no_vacancy": {"distance_from_the_site_Å": 0.5, "neighbours": {"N": {"count": 1, "shortest_Å": 1.87, "mean_Å": 1.87}, "Ta": {"count": 7, "shortest_Å": 2.77, "mean_Å": 2.97}}, "charge_e": 0.27, "volume_Å³": 14.8, "moment_μB": 0.0}, "at_the_start": {"neighbours": {"N": {"count": 1, "shortest_Å": 1.88, "mean_Å": 1.88}, "Ta": {"count": 7, "shortest_Å": 2.7, "mean_Å": 2.96}}, "charge_e": 0.17, "volume_Å³": 15.6, "moment_μB": 0.0, "atoms_near": "N -0.87 1.60 -0.46; N -0.74 -2.42 0.07; N 2.00 -1.49 -0.81; Ta -1.28 -1.37 -1.94; N 1.10 -1.26 2.13; Ta -2.36 -1.24 0.65; Ta 1.82 0.73 1.93; Ta 1.44 -0.14 -2.42; N -0.02 1.45 2.54; O 1.50 1.81 -1.92; Ta -0.17 2.93 0.89; N -2.91 -0.12 -1.10; O 2.03 2.36 0.60; Ta -0.43 2.36 -2.27; Ta -2.82 1.78 0.03; Ta 0.81 -3.18 -1.03; Ta -0.44 -0.38 3.50; N -3.13 0.46 1.64"}, "at_the_top": {"neighbours": {"O": {"count": 5, "shortest_Å": 1.87, "mean_Å": 1.94}, "Ta": {"count": 2, "mean_Å": 2.87}}, "charge_e": 2.13, "volume_Å³": 8.3, "moment_μB": 0.0, "atoms_near": "O 0.74 -1.02 -1.39; O 0.70 -0.61 1.65; O 1.06 1.53 -0.45; O -1.39 0.74 -1.21; O -0.78 1.41 1.23; N -0.87 -2.30 0.14; Ta -1.76 -1.37 -1.71; Ta -0.51 2.87 -0.38; O 3.05 0.44 0.84; N 1.96 -2.70 0.43; Ta 2.62 -1.23 1.78; Ta 0.53 -3.15 -1.19; Ta 2.42 2.48 0.69; Ta -0.69 -0.49 3.45; O 2.84 0.65 -2.05; Ta -0.06 -3.05 1.85; N -3.54 0.11 0.43"}, "moving_most_across_the_top": "O, 2.0 Å from the guest", "at_the_end": {"neighbours": {"O": {"count": 5, "shortest_Å": 1.81, "mean_Å": 1.89}, "Ta": {"count": 4, "shortest_Å": 3.01, "mean_Å": 3.08}}, "charge_e": 2.37, "volume_Å³": 7.2, "moment_μB": 0.0}, "jump_Å": 3.75, "neighbours_left_behind": 7, "other_atoms_that_moved_over_1_Å": [], "band": [[0.0, 0.0], [0.6, 0.56], [1.5, 0.97], [2.4, 1.51], [3.0, 1.48], [3.1], [3.3, 1.78], [3.3, 1.95], [3.3, 1.74], [3.6, 1.65], [3.8, 1.76]], "band's_warnings": ["neb_end_point"], "moved_with_spin": false, "rise_in_the_cell's_pressure_from_start_to_top_GPa": -0.74, "estimated_change_at_a_relaxed_volume_eV": {"barrier": -0.01}}}, {"hop": 2, "cell": 1, "between_sites_of": "Ta", "doubts": ["Some of these results are doubtful; see the notes after them."], "barrier_eV": {"r²SCAN": 1.16, "PBEsol": 1.08, "RPBE": 1.04}, "end_over_start_eV": {"r²SCAN": 0.15, "PBEsol": 0.12, "RPBE": 0.25}, "substitution_energy_eV": {"r²SCAN": 0.87, "PBEsol": 0.86, "RPBE": 0.64}, "binding_to_the_vacancy_eV": {"r²SCAN": -0.72, "PBEsol": -0.64, "RPBE": -0.96}, "activation_over_the_host's_own_atom_eV": {"r²SCAN": 0.15, "PBEsol": -0.09, "RPBE": 0.24}, "barrier_of_the_host's_own_atom_eV": {"r²SCAN": 1.73, "PBEsol": 1.81, "RPBE": 1.76}, "vacancy's_formation_energy_with_no_guest_eV": {"r²SCAN": 1.15, "PBEsol": 1.38, "RPBE": 0.66}, "log10_of_the_hop's_rate_per_s": {"100 °C": {"r²SCAN": -2.8, "PBEsol": -1.7, "RPBE": -1.1, "spread": 1.7}, "400 °C": {"r²SCAN": 4.4, "PBEsol": 5.1, "RPBE": 5.4, "spread": 1.0}}, "in_r²SCAN": {"with_no_vacancy": {"distance_from_the_site_Å": 0.5, "neighbours": {"Ta": {"count": 8, "shortest_Å": 2.62, "mean_Å": 2.83}}, "charge_e": -0.77, "volume_Å³": 18.2, "moment_μB": 0.0}, "at_the_start": {"neighbours": {"N": {"count": 2, "shortest_Å": 1.99, "mean_Å": 2.0}, "Ta": {"count": 9, "shortest_Å": 2.8, "mean_Å": 3.03}}, "charge_e": 0.29, "volume_Å³": 16.1, "moment_μB": 0.0}, "at_the_top": {"neighbours": {"N": {"count": 1, "shortest_Å": 1.89, "mean_Å": 1.89}, "Ta": {"count": 5, "shortest_Å": 2.43, "mean_Å": 2.89}}, "charge_e": 0.26, "volume_Å³": 17.0, "moment_μB": 0.0, "atoms_near": "N -1.74 0.40 -0.61; N 1.43 1.30 -1.39; Ta 2.31 0.60 0.46; Ta -2.03 -0.78 1.49; N -1.50 -2.40 0.24; Ta 0.60 0.59 2.85; N 1.94 -1.76 1.68; Ta 2.35 -2.08 -0.30; Ta -2.60 -1.39 -1.37; N -0.50 -1.57 2.83; Ta 0.21 -3.08 1.34; Ta -0.50 -3.14 -1.48"}, "moving_most_across_the_top": "the guest", "at_the_end": {"neighbours": {"N": {"count": 1, "shortest_Å": 1.99, "mean_Å": 1.99}, "Ta": {"count": 6, "shortest_Å": 2.58, "mean_Å": 2.77}}, "charge_e": -0.23, "volume_Å³": 17.4, "moment_μB": 0.0}, "jump_Å": 2.32, "neighbours_left_behind": 8, "other_atoms_that_moved_over_1_Å": [], "band": [[0.0, 0.0], [0.1, 0.09], [0.7, 0.7], [1.2, 1.15], [1.7, 0.85], [2.1, 0.4], [2.3, 0.08]], "other_bands'_tops_eV": ["1.18"], "moved_with_spin": false, "rise_in_the_cell's_pressure_from_start_to_top_GPa": 0.47, "estimated_change_at_a_relaxed_volume_eV": {"barrier": 0.01}}, "notes_on_the_results": {"doubts": ["At the end, the guest lies over 1 Å from its place in the hop of the host's own atom."]}}, {"hop": 3, "cell": 2, "between_sites_of": "Ta", "no_barrier": "From both sites the guest relaxed to within 1 Å of one place, so it makes no hop between them.", "no_binding": "The guest's places with and without the vacancy are 1.0 Å apart, so the difference between two sites might count as binding.", "substitution_energy_eV": {"PBEsol": 1.92, "RPBE": 1.93}, "barrier_of_the_host's_own_atom_eV": {"r²SCAN": 0.73, "PBEsol": 0.62, "RPBE": 0.75}, "vacancy's_formation_energy_with_no_guest_eV": {"r²SCAN": 0.76, "PBEsol": 0.92, "RPBE": 0.44}, "in_r²SCAN": {"with_no_vacancy": {"distance_from_the_site_Å": 0.3, "neighbours": {"N": {"count": 2, "shortest_Å": 1.89, "mean_Å": 2.01}, "Ta": {"count": 7, "shortest_Å": 2.55, "mean_Å": 2.82}}, "charge_e": 0.34, "volume_Å³": 13.5, "moment_μB": 0.0}, "at_the_start": {"neighbours": {"N": {"count": 3, "shortest_Å": 1.91, "mean_Å": 1.95}, "Ta": {"count": 4, "shortest_Å": 2.78, "mean_Å": 2.89}}, "charge_e": 1.09, "volume_Å³": 13.2, "moment_μB": 0.0}}}, {"hop": 4, "cell": 3, "between_sites_of": "Ta", "no_binding": "The guest's places with and without the vacancy are 1.4 Å apart, so the difference between two sites might count as binding.", "doubts": ["Some of these results are doubtful; see the notes after them."], "barrier_eV": {"PBEsol": 2.44, "RPBE": 2.52}, "end_over_start_eV": {"PBEsol": 2.44, "RPBE": 2.52}, "substitution_energy_eV": {"r²SCAN": 1.42, "PBEsol": 1.54, "RPBE": 1.6}, "barrier_of_the_host's_own_atom_eV": {"r²SCAN": 1.41, "PBEsol": 1.34, "RPBE": 1.49}, "vacancy's_formation_energy_with_no_guest_eV": {"r²SCAN": -0.07, "PBEsol": 0.82, "RPBE": -0.15}, "log10_of_the_hop's_rate_per_s": {"100 °C": {"r²SCAN": -25.0, "PBEsol": -20.0, "RPBE": -21.1, "spread": 5.0}, "400 °C": {"r²SCAN": -7.9, "PBEsol": -5.1, "RPBE": -5.7, "spread": 2.8}}, "in_r²SCAN": {"with_no_vacancy": {"distance_from_the_site_Å": 0.4, "neighbours": {"N": {"count": 1, "shortest_Å": 2.07, "mean_Å": 2.07}, "Ta": {"count": 8, "shortest_Å": 2.67, "mean_Å": 2.79}}, "charge_e": -0.47, "volume_Å³": 16.8, "moment_μB": 0.0}, "at_the_start": {"neighbours": {"N": {"count": 1, "shortest_Å": 1.9, "mean_Å": 1.9}, "O": {"count": 1, "shortest_Å": 1.97, "mean_Å": 1.97}, "Ta": {"count": 6, "shortest_Å": 2.7, "mean_Å": 2.91}}, "charge_e": 0.47, "volume_Å³": 15.0, "moment_μB": 0.0}, "at_the_top": {"neighbours": {"N": {"count": 1, "shortest_Å": 1.94, "mean_Å": 1.94}, "O": {"count": 1, "shortest_Å": 1.85, "mean_Å": 1.85}, "Ta": {"count": 6, "shortest_Å": 2.66, "mean_Å": 3.06}}, "charge_e": 0.81, "volume_Å³": 14.3, "moment_μB": 0.0, "atoms_near": "O -1.50 -0.75 0.78; N 0.32 1.80 0.65; N 2.45 -0.06 -0.31; N -1.74 -0.55 -1.90; Ta 1.94 -1.33 1.23; Ta -0.03 2.78 -1.17; N 0.93 -0.39 -2.87; Ta 2.45 1.64 0.83; Ta -2.25 -2.08 -0.66; Ta -0.87 -0.99 2.91; O 1.89 2.39 -1.21; Ta -0.20 2.03 2.57; O 0.37 -2.48 2.13; Ta -0.76 0.83 -3.18; Ta 2.41 -1.49 -1.91; Ta -0.36 -2.05 -2.78"}, "moving_most_across_the_top": "O, 1.9 Å from the guest", "at_the_end": {"neighbours": {"N": {"count": 1, "shortest_Å": 1.94, "mean_Å": 1.94}, "O": {"count": 1, "shortest_Å": 1.85, "mean_Å": 1.85}, "Ta": {"count": 6, "shortest_Å": 2.66, "mean_Å": 3.06}}, "charge_e": 0.81, "volume_Å³": 14.3, "moment_μB": 0.0}, "jump_Å": 1.63, "neighbours_left_behind": 2, "other_atoms_that_moved_over_1_Å": ["O 1.0"], "band": [[0.0, 0.0], [0.5, 0.66], [1.3, 2.25], [1.8, 2.27], [1.7, 2.61], [1.6, 2.52], [1.3, 1.47], [1.2, 1.13], [1.2, 1.35], [1.5, 2.61], [1.6, 2.78]], "band's_warnings": ["barrier_unreliable"], "moved_with_spin": false, "rise_in_the_cell's_pressure_from_start_to_top_GPa": 0.49, "estimated_change_at_a_relaxed_volume_eV": {"barrier": 0.01}}, "notes_on_the_results": {"doubts": ["The end lies under 0.05 eV below the top, on the band or in the single points, so the guest may fall straight back.", "At the start, a host atom lies over 1 Å from its place in the hop of the host's own atom."]}}], "run_times": ["r²SCAN relaxations and elastic bands in our DFT code, for a hop into a vacancy, 4 runs (111 atoms): 40 to 63 s each on one H200.", "searches for lower electronic states, and single points in r²SCAN, PBEsol and RPBE, in our DFT code, 6 runs (111 to 112 atoms): 53 to 161 s each on one H200.", "a search for paths on the learned potential PET-MAD-S 1.6, 4 runs (111 atoms): 94 to 1,037 s each on 4 vCPUs (AMD EPYC).", "r²SCAN relaxations and elastic bands in our DFT code, for a hop into a vacancy, 4 runs (111 atoms): 20 to 80 s each on one H100.", "searches for lower electronic states, and single points in r²SCAN, PBEsol and RPBE, in our DFT code, 9 runs (111 to 112 atoms): 48 to 163 s each on one H100.", "r²SCAN relaxations in our DFT code, of a guest on the host's site, 4 runs (112 atoms): 346 to 1,615 s each on 8 vCPUs (AMD EPYC, Intel Xeon).", "r²SCAN relaxation of an element's crystal in our DFT code, 2 runs (1 to 2 atoms): 16 to 19 s each on 8 vCPUs (AMD EPYC, Intel Xeon).", "PBEsol relaxation of an element's crystal in our DFT code, 2 runs (1 to 2 atoms): 11 to 14 s each on 8 vCPUs (AMD EPYC).", "RPBE relaxation of an element's crystal in our DFT code, 2 runs (1 to 2 atoms): 14 to 30 s each on 8 vCPUs (AMD EPYC, Intel Xeon)."]}